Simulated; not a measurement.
{"formula": "C20H24CuN2O4", "space_group": "P-1", "property": "refractive index and optical absorption", "method": {"name": "r²SCAN+rVV10 by independent particles, moved to HSE06's gap, without excitons, local fields, phonons or spin–orbit coupling", "program": "dft", "known_error": "We have no test on magnets, and in our tests on 54 other crystals with direct gaps over 1.2 eV, it missed the refractive index measured below the gap by 3% on average."}, "notes": ["In a magnet one shift for all transitions is crude, and those within an ion's own shell, which colour many such crystals, are missing. Local fields, which are strong in a molecule or a molecular ion, would lower the index most along its bonds, and can halve the birefringence, though they hardly changed a carbonate's.", "The onsets share the error of HSE06's gap. In our tests on nine magnetic oxides of copper, HSE06's gap was always wider than the measured one, by 1.4 eV on average.", "Coordinates of k are in the reciprocal axes of the conventional cell.", "The remaining notes are on the crystal's structure and ground state.", "r²SCAN binds monovalent Cu in oxides too weakly against divalent Cu and the metal, by about 0.1 eV for each Cu atom in our test against measurement. So it makes Cu₂O unstable against CuO and Cu, though the real one is stable.", "Without a U, the gap in r²SCAN+rVV10 of a compound with moments on an open d shell can be several times too narrow.", "r²SCAN+rVV10 can choose the wrong magnetic order, or give one to a crystal that really has none."], "caution": "Some of these results are doubtful; see the notes after them.", "values": {"refractive_index_at_long_wavelengths": 1.73, "electronic_permittivity": 2.99, "refractive_index_at_589_nm": 1.76, "refractive_index_at_589_nm_by_polarisation": {"at 61° from a": 1.54, "at 30° from b": 1.84, "at 32° from a": 1.88}, "birefringence_at_long_wavelengths": 0.308, "birefringence_at_589_nm": 0.342, "abbe_number": 30, "onset_of_direct_absorption_at_1_per_μm_eV": 4.37, "onset_above_band_gap_eV": 0.59, "onset_of_direct_absorption_at_10_per_μm_eV": 4.57, "direct_absorption_at_589_nm_per_μm": 0, "efficiency_of_an_ideal_solar_cell_0.5_μm_thick_by_direct_absorption_percent": 0.0}, "structure": {"cell": {"a": 5.508, "b": 7.801, "c": 11.08, "alpha": 67.68, "beta": 90.42, "gamma": 77.27}, "sites": [["N", "2i", 0.0342, 0.1545, 0.0983], ["H", "2i", 0.0398, 0.124, 0.5132], ["H", "2i", 0.0539, 0.362, 0.4691], ["H", "2i", 0.1019, 0.7628, 0.3156], ["H", "2i", 0.1441, 0.5032, 0.2483], ["H", "2i", 0.2452, 0.9035, 0.7818], ["H", "2i", 0.3379, 0.5239, 0.6794], ["H", "2i", 0.3268, 0.5696, 0.4272], ["H", "2i", 0.3313, 0.9888, 0.3578], ["H", "2i", 0.3696, 0.7595, 0.633], ["H", "2i", 0.4028, 0.4513, 0.0799], ["H", "2i", 0.4341, 0.2111, 0.5437], ["H", "2i", 0.5118, 0.8396, 0.2877], ["Cu", "1a", 0, 0, 0], ["C", "2i", 0.0736, 0.6965, 0.7504], ["C", "2i", 0.076, 0.7303, 0.5156], ["C", "2i", 0.1048, 0.821, 0.8089], ["C", "2i", 0.1138, 0.4017, 0.2081], ["C", "2i", 0.2141, 0.249, 0.0587], ["C", "2i", 0.2302, 0.7189, 0.4038], ["C", "2i", 0.2325, 0.6733, 0.6459], ["C", "2i", 0.2606, 0.3729, 0.1132], ["C", "2i", 0.3446, 0.2171, 0.9473], ["C", "2i", 0.4209, 0.8406, 0.3747], ["O", "2i", 0.2496, 0.1169, 0.8991], ["O", "2i", 0.477, 0.7131, 0.0927]], "relaxed_in": "r²SCAN+rVV10", "starting_structure": "a measured one from the Crystallography Open Database"}, "ground_state": {"method": "r²SCAN+rVV10", "program": "dft", "energy_above_hull_meV_per_atom": 136, "magnetic_order": "ferromagnetic", "kind_of_order_is_decided_in_this_method": false}, "notes_on_the_results": {"notes": ["Every transition is moved up by 1.60 eV, which makes the least direct gap 3.88 eV, as in HSE06. The band gap in HSE06 is 3.78 eV, and without phonons nothing is absorbed between the two.", "The transition across r²SCAN+rVV10's least direct gap, at a point near k = (−0.4, 0.13, 0.55), is weak: its Kane energy 2|p|²/m is 0.01 eV, as a mean over polarisations. The first transition at that point whose mean Kane energy is 1 eV or more lies 1.54 eV higher.", "Direct absorption that is under 1 per μm, but can still matter in a thick piece, begins at the least direct gap of 3.88 eV.", "Some polarisation reaches 1 per μm at 3.91 eV, but from 3.96 to 4.34 eV none does, and only at 5.20 eV do they all. The first polarisation lies at 19° from a and the last at 38° from c, 62° apart. In between, the strongest absorption falls back to 0.11 per μm, at 4.26 eV.", "Up to 11 eV, the mean ε₂, smoothed by 0.1 eV, has peaks of 0.72 at 4.6 eV and 3.1 at 5.9 eV.", "A weaker band lies below the main absorption, and the onset at 1 per μm may be either's.", "The remaining notes are on the crystal's structure and ground state.", "Its volume ends 8% smaller than in the measured structure from which it began. The calculation leaves out thermal and zero-point expansion.", "The magnetic order is undecided, since the lowest states are too close to rank with confidence.", "The gap depends on the order: in r²SCAN+rVV10 and on the same k-points, another state, with opposed spins and no net moment, has a gap that is 0.08 eV wider."]}, "run_times": {"this_property": ["HSE06 single point with band energies (51 atoms, 24 k-points, bands at 5 k-points, spin-polarised): 30 s on 32 vCPUs (AMD EPYC).", "r²SCAN+rVV10 single point with independent-particle optics (51 atoms, 108 k-points, 191 bands, k·p interpolation between the k-points, spin-polarised): 2.0 min on 16 vCPUs (Intel Xeon).", "r²SCAN+rVV10 single point with independent-particle optics (51 atoms, 108 k-points, 1 k-point for the optics, 64 empty bands, spin-polarised): 90 s on 16 vCPUs (Intel Xeon).", "Together these used 71 vCPU-minutes."]}}